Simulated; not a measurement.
{"what": "One Ar atom of 15 eV hits bare GaN(10-10), along the normal, as an ion from a plasma would", "aimed_at": "a point 0.1 Å from the highest atom, which is N", "series": "Other records change one of the energy, the projectile, the angle, the aim and the surface.", "method": "Born–Oppenheimer dynamics on r²SCAN forces from plane-wave PAW DFT in VASP, at a cutoff of 400 eV, with the PAW files Ga_d_GW, N_GW_new and Ar_GW, the Γ point, Gaussian smearing of 0.08 eV and no dipole correction. Our script moved the atoms by velocity Verlet, with a varying time step. The slab was relaxed in r²SCAN, to forces of 0.03 eV/Å, and starts at rest, with no thermal or zero-point motion. The Ar arrives as a neutral atom with 15 eV far from the surface, and stands for an ion that has been neutralised on its way in. The atoms at the slab's back are on weak springs, with friction and a mass of at least 16 daltons, so that they take up the shock as a deep solid would. Atoms over 5.6 Å to the side of the first contact have a weaker friction, which takes up what would have spread sideways, unless the projectile has touched them or they're off their sites. Spin-polarised states are tried as atoms come loose. They're also tried every 70 steps while a bond is broken. From 82 fs on, up to 32 more trials come every four steps while a recoil of B, C, N, O, S, Se, Mo or W that has been torn from its bonds has no moment, or has come back with a high spin (when a lower one is tried), and up to 20 of them every ten steps while a bond is broken and there's no spin. A torn recoil counts as loose. If a trial's state is lower, and the atom or group that gains the moment is loose, that gets the difference back as motion, having been pulled back by too high a state. Otherwise the difference is lost. Whatever comes clear of the slab is taken out of the cell, and its energy is corrected for the rest of its way by calculating it and the slab apart. The run ends 60 fs after the last atom had 1 eV or was on its way out, or at a limit of time or steps. It goes on for up to 510 fs after the hardest collision while a halogen, or a projectile heavier than He, is driven in and most of the energy is potential, since it may then rebound. If a bond has changed, an atom other than H is over 2 Å from its place, or the slab has gained or lost an atom, it's then relaxed with its back held, which is a sudden quench.", "surface": "The slab was cut from the bulk crystal, with 4 bilayers and a bare, relaxed back. The lowest 2 are held. For this impact it was repeated sideways, to 2 times the area and thickened by 2.8 Å of its crystal. The cell is Ga₁₂₀N₁₂₀, over 197 Å², and 11.9 Å thick. Here only 48 atoms count as its back, and the rest are free.", "known_errors": "This is one trajectory, and no yield or mean. The first collision changes smoothly with the aim and the energy, but what leaves and what damage stays can change wholly with a shift of a few tenths of an Å, as a real surface's vibrations would bring. The surface is undamaged, where one under a plasma is soon disordered. The electrons stay in their ground state, so an ion's neutralisation energy and any heating of the electrons are left out. The usual cells' sizes and frictions were tested with the learned potential NEP89 and a ZBL repulsion, on 780 impacts of Ar at 25 to 75 eV on 13 surfaces, against cells of about 800 to 1,500 atoms, which for the amorphous ones were wider but no deeper. The projectile's fate was the same in 97%, and the energy that it kept differed by a mean 0.4% of the impact's. Where either cell lost an atom off its top, both lost as many in about 70%. The counts of broken bonds differed by 28% of their mean. This sort of impact hasn't been checked against measurements.", "doubts": ["Some of these results are doubtful; see the notes after them."], "depths": "Depths count down from the host's top, which is the highest atom of its own elements in the slab at rest, outside any loose molecule, and are negative above that. Bonds are judged by distance.", "first_atoms_near_the_line_of_flight_in_r²SCAN": [{"atom": "N", "depth_Å": 0.0, "off_the_line_by_Å": 0.11, "bonded_to": "3 Ga", "its_shortest_bond_Å": 1.81, "Bader_charge_e": -1.52}, {"atom": "Ga", "depth_Å": 0.27, "off_the_line_by_Å": 1.79, "bonded_to": "3 N", "its_shortest_bond_Å": 1.81, "Bader_charge_e": 1.49}, {"atom": "Ga", "depth_Å": 0.82, "off_the_line_by_Å": 1.6, "bonded_to": "4 N", "its_shortest_bond_Å": 1.89, "Bader_charge_e": 1.61}, {"atom": "Ga", "depth_Å": 0.81, "off_the_line_by_Å": 1.81, "bonded_to": "4 N", "its_shortest_bond_Å": 1.89, "Bader_charge_e": 1.61}], "outcome_in_r²SCAN": "The Ar is reflected, and keeps 2.74 eV (18.2% of its energy). Nothing else leaves within 506 fs. No bond is left broken or new.", "the_trajectory_in_r²SCAN": {"fs": 506, "steps": 221, "the_projectile's_greatest_depth_Å": -0.86, "its_closest_approaches_Å": {"Ga": 2.32, "N": 1.84}, "what_came_clear": [{"what": "Ar", "through": "the top", "clear_after_fs": 165, "kinetic_energy_far_away_eV": 2.74, "degrees_from_the_normal": 29, "turned_by_degrees": 151, "cost_of_the_rest_of_its_way_when_taken_out_eV": 0.02}], "greatest_kinetic_energy_of_one_of_the_slab's_atoms_eV": {"Ga": {"in_the_trajectory": 1.14, "from_a_head-on_collision_of_two_free_atoms": 13.89}, "N": {"in_the_trajectory": 6.87, "from_a_head-on_collision_of_two_free_atoms": 11.53}}, "where_the_energy_is_at_the_end_eV": {"the_motion_of_all_that_left": 2.74, "the_motion_of_all_that_stayed": 5.11, "potential_energy": 4.54, "taken_up_by_friction": 2.98, "lost_by_the_total's_error": -0.37}, "some_steps": {"columns": ["fs", "the projectile's depth, Å", "its kinetic energy, eV", "its nearest atom, Å", "the slab's kinetic energy, eV", "the potential energy, eV"], "rows": [[1.3, -3.39, 15.01, "N 3.39", 0.0, -0.01], [8.9, -2.74, 14.79, "N 2.75", 0.0, 0.23], [16.6, -2.11, 12.99, "N 2.15", 0.12, 1.92], [26.5, -1.44, 5.58, "N 1.85", 3.31, 6.18], [55.1, -0.86, 0.23, "Ga 2.45", 3.92, 10.93], [90.7, -1.25, 1.8, "N 2.37", 3.98, 9.35], [110.1, -1.82, 2.73, "N 2.99", 2.67, 9.72], [127.0, -2.36, 2.81, "Ga 3.42", 5.29, 6.98], [144.6, -2.93, 2.79, "Ga 3.77", 5.4, 6.86], [162.9, -3.52, 2.76, "Ga 4.23", 4.84, 7.47], [203.5, null, null, null, 5.96, 6.2], [492.3, null, null, null, 6.08, 3.69]]}}, "the_hardest_collision": {"about": "The step with the greatest force on the projectile, before anything had left. Its potential energy counts from the slab at rest and the projectile far away, and is a single point in each method on r²SCAN's structures.", "fs": 26.5, "depth_Å": -1.44, "nearest_atom": "N", "distance_Å": 1.85, "r²SCAN_force_eV_per_Å": 14.5, "the_projectile's_kinetic_energy_eV": 5.58, "potential_energy_eV": {"r²SCAN": 6.18, "r²SCAN+rVV10": 6.0, "PBEsol": 5.62, "RPBE": 6.49}, "the_methods'_spread": "0.87 eV, which is 6% of the impact's energy"}, "starting_structure": {"about": "36 atoms at and beneath the first contact, relaxed in r²SCAN. All places are in Cartesian Å, with x and y from the aim, and z from the host's top. The line of flight crosses x = y = 0 at z = -0.01.", "cell": [[10.845, 0.0, 0.0], [0.97, 18.19, 0.0], [0.0, 0.0, 25.9]], "r²SCAN_gap_on_these_k-points_eV": 1.95, "atoms": ["N -0.10 -0.05 0.00", "N 2.68 1.48 0.00", "N -2.90 -1.55 0.00", "N 2.36 -4.59 0.00", "N -2.58 4.51 0.00", "Ga 0.77 -1.61 -0.27", "Ga -1.71 2.94 -0.27", "Ga 3.55 -0.09 -0.27", "Ga -2.03 -3.12 -0.27", "Ga 1.09 4.45 -0.27", "Ga -4.49 1.42 -0.27", "Ga -1.79 -0.26 -0.81", "Ga 3.79 2.77 -0.81", "Ga 3.47 -3.29 -0.81", "Ga 0.99 1.25 -0.82", "Ga 0.67 -4.81 -0.82", "Ga -4.59 -1.78 -0.82", "N 2.55 -1.58 -0.91", "N -2.71 1.45 -0.91", "N 0.08 2.97 -0.91", "N -0.25 -3.09 -0.91", "N -1.51 -0.81 -2.76", "N 4.07 2.22 -2.76", "N 1.28 0.71 -2.76", "Ga 2.21 -0.99 -2.81", "Ga -0.58 -2.51 -2.81", "Ga -0.26 3.56 -2.81", "Ga -3.05 2.04 -2.81", "Ga -0.41 0.49 -3.67", "Ga 2.38 2.01 -3.67", "Ga -3.20 -1.02 -3.67", "N -1.34 2.22 -3.69", "N 1.13 -2.33 -3.69", "N 1.45 3.73 -3.69", "N 3.92 -0.82 -3.69", "N -0.10 -0.06 -5.53"]}, "notes_on_the_results": {"doubts": ["The total energy rose by up to 0.38 eV (3% of the impact's energy)."]}, "run_times": ["r²SCAN relaxation in VASP (240 atoms): 4,688 s on 32 vCPUs (Intel Xeon).", "single points of a free atom or molecule in VASP, in several spin states (r²SCAN) (1 atoms): 32 s on 16 vCPUs (AMD EPYC).", "a leg of a r²SCAN trajectory in VASP, 11 runs (241 atoms): 3,943 to 7,982 s each on 32 vCPUs (AMD EPYC, Intel Xeon).", "single points in VASP (r²SCAN, r²SCAN+rVV10, PBEsol, RPBE), 2 runs (240 to 241 atoms): 1,520 to 2,270 s each on 32 vCPUs (AMD EPYC).", "single points of a free atom or molecule in VASP, in several spin states (r²SCAN, r²SCAN+rVV10, PBEsol, RPBE) (1 atoms): 54 s on 16 vCPUs (AMD EPYC).", "r²SCAN single point in VASP, with Bader's charges by critic2 (240 atoms): 764 s on 32 vCPUs (Intel Xeon)."]}